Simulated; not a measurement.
{"material": "NiAl(110) on V₂C(110) (ζ-Fe₂N structure)", "family": "metal films on conducting carbides and nitrides", "design": {"metal": "NiAl(110)", "substrate": "V2C(110)"}, "interface": "NiAl(110) on V₂C(110) (ζ-Fe₂N structure)", "metal_structure": "caesium chloride", "model": "A clean film on a clean face, at 0 K. It is strained to a common cell with at least six of its atoms to a layer, and never to a smaller one or a multiple of that, even where the two lattices match, so it usually meets the face at many different sites. The work of adhesion is the work to part them, or twice the metal's surface energy if that is less. The contact angle follows from it by the Young–Dupré equation.", "method": "r²SCAN+rVV10 with PAW at 450 eV, in the DFT code. The learned potential PET-MAD searched for the face's reconstruction and the film's placing, and DFT relaxed the lowest that it found, with the ceramic's lower half held and the film's outer layers rigid. There is no dipole correction. Each material's crystal and surface energy, and an insulator's band edges, were calculated once beforehand, and aren't among this design's timed runs.", "check_against_measurements": {"summary": "The work of adhesion was compared with published wetting, mostly read at second hand (Samsonov 1980, Xiao 1996, Nicholas 1998, Frage 2002, and others). Nearly all is of liquid drops, whose works were divided by 0.78, the median ratio of the liquids' measured tensions to the calculated surface energies. Only six pairs on these crystals were scored, too few for a verdict. Changes between Ag, Cu, Co and Ni on TiN were 0.89 J/m² off, against 1.68 for predicting none. The one change of substrate was 2.7 J/m² off, against a single doubtful angle for Co on ZrN, so the least change is supported only for a change of metal. On TiN and TiC, Ag, Cu, Co and Sn came out 0.5 to 1.2 J/m² too high. Pairs that reacted in the laboratory or were disputed were left out, though some are allowed here, such as Co on TiC. The angle was not scored, and the height is unchecked. Those six are all on the rock salt structure. Two that were found later, Cu on Mo₂C and Ag on Ti₂SnC, were missed by 0.1 and 0.2 J/m². The second was calculated to wet fully, so its value is just twice silver's surface energy. The other structures are unchecked, as are films of Sb, Bi and compounds.", "properties": {"work of adhesion": {"bar": "missed, with an error in a change of 1.30 J/m² where at most 0.45 was allowed, on 4 independent changes where 8 were needed", "least_change_taken_as_resolved": "1.5 J/m²"}}}, "warnings": ["The film is perfectly ordered, and none of its elements is let gather at a face. Its contact angle is only formal."], "caution": "Some of these results are doubtful; see the notes after them.", "work_of_adhesion_J_per_m2": 3.71, "work_to_part_J_per_m2": 3.71, "work_to_part_before_sides_relax_J_per_m2": 5.03, "work_to_part_by_PET_MAD_J_per_m2": 3.02, "given_back_as_sides_relax_J_per_m2": {"film": 1.02, "ceramic": 0.29}, "contact_angle_degrees": 31, "metal_surface_energy_J_per_m2": 2.0, "ceramic_surface_energy_mean_of_both_faces_J_per_m2": 3.64, "first_layer_above_highest_ceramic_atom_angstrom": 1.66, "first_layer_to_nearest_ceramic_atom": {"Al–V": {"least_angstrom": 2.64, "mean_angstrom": 2.66, "film_atoms": 3, "film_atoms_near_the_least": 3, "near_means_within_angstrom": 0.35}, "Al–C": {"least_angstrom": 2.18, "mean_angstrom": 2.99, "film_atoms": 3, "film_atoms_near_the_least": 1, "near_means_within_angstrom": 0.35}, "Ni–V": {"least_angstrom": 2.29, "mean_angstrom": 2.35, "film_atoms": 3, "film_atoms_near_the_least": 3, "near_means_within_angstrom": 0.35}, "Ni–C": {"least_angstrom": 1.92, "mean_angstrom": 2.86, "film_atoms": 3, "film_atoms_near_the_least": 1, "near_means_within_angstrom": 0.35}}, "in_the_top_angstrom_of_a_cell_of_the_bare_face": "4 V and 2 C", "area_angstrom2": 36.4, "film_principal_strains": [0.041, 0.0091], "angle_as_laid_between_film_shortest_in_plane_bond_and_face_shortest_repeat_degrees": 0.0, "k_mesh": [5, 4, 1], "crystals": ["V₂C is indexed in Pbcn, with a = 4.503 Å, b = 5.727 Å, c = 4.994 Å, as DFT relaxed it. It started from the Crystallography Open Database's entry 1533881, which PET-MAD relaxed first.", "NiAl is indexed in Pm-3m, with a = 2.857 Å, as DFT relaxed it. It started from the Crystallography Open Database's entry 9008802, which PET-MAD relaxed first."], "structure_relaxed_by_PET_MAD": {"cell_angstrom": [[0.0, 4.994, 0.0], [-7.286, 0.0, 0.0], [0.0, 0.0, 28.318]], "elements": ["V", "V", "V", "V", "C", "C", "C", "C", "V", "V", "V", "V", "V", "V", "V", "V", "C", "C", "C", "C", "V", "V", "V", "V", "V", "V", "V", "V", "C", "C", "C", "C", "V", "V", "V", "V", "Al", "Al", "Al", "Ni", "Ni", "Ni", "Al", "Al", "Al", "Ni", "Ni", "Ni", "Al", "Al", "Al", "Ni", "Ni", "Ni", "Al", "Al", "Al", "Ni", "Ni", "Ni"], "positions_angstrom": [[-3.346, 2.138, 5.5], [-6.988, 0.359, 5.5], [-4.463, 4.532, 6.363], [-0.82, 2.958, 6.362], [-6.268, 3.677, 5.989], [-2.626, 3.813, 5.989], [-0.141, 1.249, 7.144], [-3.784, 1.248, 7.144], [-1.968, 0.386, 7.074], [-5.611, 2.11, 7.074], [-3.015, 2.918, 7.968], [-6.658, 4.572, 7.967], [-0.512, 2.115, 8.883], [-4.155, 0.382, 8.883], [-1.57, 4.615, 9.702], [-5.213, 2.876, 9.702], [-7.048, 3.746, 9.756], [-3.406, 3.746, 9.756], [-0.919, 1.235, 10.663], [-4.554, 1.251, 10.652], [-6.386, 0.378, 10.691], [-2.74, 2.122, 10.694], [-3.778, 4.627, 11.546], [-0.172, 2.87, 11.531], [-4.992, 2.161, 12.393], [-1.412, 0.378, 12.448], [-6.042, 4.627, 13.232], [-2.441, 2.842, 13.405], [-4.213, 3.791, 13.315], [-0.63, 3.736, 13.263], [-5.402, 1.274, 14.143], [-1.754, 1.203, 14.357], [-3.599, 0.386, 14.433], [-7.264, 2.108, 14.182], [-0.782, 4.597, 14.986], [-4.826, 2.934, 14.97], [-4.267, 4.536, 16.985], [-1.962, 6.314, 16.591], [-6.795, 7.894, 16.787], [-4.241, 7.002, 17.048], [-2.047, 3.732, 16.803], [-6.01, 5.532, 15.788], [-5.642, 6.159, 18.783], [-3.121, 7.924, 18.891], [-8.002, 4.616, 18.697], [-3.076, 5.44, 18.859], [-8.038, 7.118, 18.788], [-5.62, 3.642, 18.857], [-4.371, 4.574, 20.798], [-1.943, 6.239, 20.798], [-6.8, 7.903, 20.798], [-4.371, 7.071, 20.798], [-1.943, 3.742, 20.798], [-6.8, 5.406, 20.798], [-5.586, 6.239, 22.818], [-3.157, 7.903, 22.818], [-8.014, 4.574, 22.818], [-3.157, 5.406, 22.818], [-8.014, 7.071, 22.818], [-5.586, 3.742, 22.818]]}, "structure_relaxed_by_DFT": {"cell_angstrom": [[0.0, 4.994, 0.0], [-7.286, 0.0, 0.0], [0.0, 0.0, 28.318]], "elements": ["V", "V", "V", "V", "C", "C", "C", "C", "V", "V", "V", "V", "V", "V", "V", "V", "C", "C", "C", "C", "V", "V", "V", "V", "V", "V", "V", "V", "C", "C", "C", "C", "V", "V", "V", "V", "Al", "Al", "Al", "Ni", "Ni", "Ni", "Al", "Al", "Al", "Ni", "Ni", "Ni", "Al", "Al", "Al", "Ni", "Ni", "Ni", "Al", "Al", "Al", "Ni", "Ni", "Ni"], "positions_angstrom": [[-3.346, 2.138, 5.5], [-6.988, 0.359, 5.5], [-4.463, 4.532, 6.363], [-0.82, 2.958, 6.362], [-6.268, 3.677, 5.989], [-2.626, 3.813, 5.989], [-0.141, 1.249, 7.144], [-3.784, 1.248, 7.144], [-1.968, 0.386, 7.074], [-5.611, 2.11, 7.074], [-3.015, 2.918, 7.968], [-6.658, 4.572, 7.967], [-0.512, 2.115, 8.883], [-4.155, 0.382, 8.883], [-1.57, 4.615, 9.702], [-5.213, 2.876, 9.702], [-7.048, 3.746, 9.756], [-3.406, 3.746, 9.756], [-0.91, 1.222, 10.66], [-4.545, 1.257, 10.646], [-6.374, 0.374, 10.702], [-2.726, 2.122, 10.695], [-3.776, 4.631, 11.536], [-0.157, 2.854, 11.512], [-4.999, 2.152, 12.393], [-1.405, 0.349, 12.429], [-6.059, 4.621, 13.21], [-2.443, 2.782, 13.328], [-4.228, 3.774, 13.295], [-0.64, 3.699, 13.24], [-5.416, 1.244, 14.163], [-1.762, 1.164, 14.336], [-3.632, 0.359, 14.375], [-7.272, 2.074, 14.156], [-0.829, 4.542, 14.976], [-4.727, 2.891, 14.976], [-4.253, 4.586, 16.945], [-1.955, 6.379, 16.5], [-6.782, 7.9, 16.732], [-4.227, 7.043, 17.046], [-2.057, 3.754, 16.782], [-6.06, 5.518, 15.819], [-5.644, 6.183, 18.719], [-3.109, 7.968, 18.855], [-7.964, 4.665, 18.602], [-3.026, 5.476, 18.802], [-8.039, 7.171, 18.756], [-5.621, 3.663, 18.799], [-4.349, 4.606, 20.731], [-1.92, 6.27, 20.731], [-6.778, 7.935, 20.731], [-4.349, 7.103, 20.731], [-1.92, 3.774, 20.731], [-6.778, 5.438, 20.731], [-5.563, 6.27, 22.751], [-3.135, 7.935, 22.751], [-7.992, 4.606, 22.751], [-3.135, 5.438, 22.751], [-7.992, 7.103, 22.751], [-5.563, 3.773, 22.751]]}, "notes_on_the_results": {"known_limit": "The work to part is the strained film's, while the metal's surface energy is the unstrained one. The contact angle, the cap on the work of adhesion and any interface energy therefore mix the two, and may be biased where the strain changes the film's area by over 5%, as it does in this cell. The size of that bias wasn't calculated. "}, "run_times": ["search of a film's placings with PET-MAD (60 atoms): 51 s on 16 vCPUs (AMD EPYC).", "r²SCAN+rVV10 relaxation of a slab, 5 runs (24 to 60 atoms): 46 to 343 s each on 16 vCPUs (AMD EPYC, Intel Xeon)."]}